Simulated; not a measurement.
{"formula": "Ba5Pt2Au", "space_group": "Cmcm", "property": "Bader charges", "method": {"name": "r²SCAN, with Bader's analysis of the density", "program": "our DFT code", "known_error": "In our tests on over 100 crystals, our DFT code's and VASP's mean charges of an element differed by 0.01 e in the median, and by about 0.3 e at most, in perchlorates, where our DFT code's match a calculation with all the electrons."}, "notes": ["Sites are numbered by element in the order of the structure's list, and are given only where an element's atoms differ by 0.05 e or more.", "A Bader charge is not an oxidation state: in a salt it's usually smaller, and in an alloy it also counts how the atoms share the space.", "Our own script averages the atoms' charges, and gives any maximum of the density on a bond between two like atoms of a non-metal or metalloid to those atoms.", "Electrons between the atoms, as in an electride, count as an atom's unless the density has a maximum there.", "The values leave out spin–orbit coupling."], "values": {"mean_charges_e": {"Ba": 1.02, "Pt": -1.81, "Au": -1.48}, "charges_of_unlike_sites_e": {"Ba1": 1.13, "Ba2": 0.99, "Ba3": 1.0}, "mean_basin_volumes_Å3": {"Ba": 42.7, "Pt": 48.3, "Au": 53.0}}, "structure": {"cell": {"a": 6.332, "b": 14.846, "c": 15.45}, "sites": [["Ba", "4c", 0, 0.2332, 0.25], ["Ba", "8f", 0, 0.0495, 0.6165], ["Ba", "8f", 0, 0.3288, 0.5586], ["Pt", "8f", 0, 0.1484, 0.0572], ["Au", "4c", 0, 0.7791, 0.25]], "relaxed_in": "r²SCAN", "starting_structure": "a calculated one from the Alexandria database"}, "ground_state": {"method": "r²SCAN", "program": "our DFT code", "energy_above_hull_meV_per_atom": 63, "magnetic_order": "none"}, "run_times": {"this_property": ["Our DFT code, r²SCAN single point with Bader charges (16 atoms, 144 k-points): 20 s on 16 vCPUs (AMD EPYC)."]}}